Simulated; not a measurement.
{"formula": "C20H40Ag2N2O6S8", "space_group": "P-1", "property": "effective masses", "method": {"name": "r²SCAN+rVV10 without spin–orbit coupling or phonons, as the bare bands' conductivity masses, averaged over each edge's carriers at 300 K", "program": "The DFT code and BoltzTraP2 26.3.1"}, "notes": ["A carrier's mass is the harmonic mean over directions.", "The distance to the next band is the least at one k-point, among the states within 0.1 eV of the edge.", "A density-of-states mass gives the effective density of states at 300 K, and can lie under the conductivity mass where a band isn't parabolic.", "Values are capped at 50 mₑ. A heavier mass is only rough, and the interpolation's noise can make it far too light.", "Coordinates of k are in the reciprocal axes of the conventional cell.", "The remaining notes are on the crystal's structure and ground state.", "r²SCAN+rVV10 puts Cu's and Ag's filled d levels too high, so such a compound's gap is typically 0.6 to 1.1 eV too narrow, and can close."], "caution": "Some of these results are doubtful; see the notes after them.", "values": {"electron_mass_mₑ": 17, "electron_masses_by_direction_mₑ": {"at 13° from a": 10, "at 5° from [111]": 15, "at 21° from [01−1]": "over 50"}, "electron_density_of_states_mass_mₑ": 11, "effective_density_of_conduction_states_at_300_K_per_cm3": 8.7e+20, "conduction_bottom_at": "near k = (0.03, 0.34, −0.38)", "distance_to_the_next_conduction_band_eV": 0.0, "hole_mass_mₑ": 5.8, "hole_masses_by_direction_mₑ": {"at 3° from [110]": 3.2, "at 18° from the normal to the ab plane": 7.4, "at 19° from [1−10]": 14}, "hole_density_of_states_mass_mₑ": 4.4, "effective_density_of_valence_states_at_300_K_per_cm3": 2.3e+20, "valence_top_at": "zone-boundary point k = (0, 0, 0.5)", "distance_to_the_next_valence_band_eV": 0.06}, "structure": {"cell": {"a": 8.906, "b": 9.429, "c": 11.041, "alpha": 109.22, "beta": 95.22, "gamma": 117.49}, "sites": [["Ag", "2i", 0.1647, 0.2959, 0.2906], ["C", "2i", 0.0555, 0.4761, 0.6672], ["C", "2i", 0.1333, 0.3812, 0.7108], ["C", "2i", 0.1538, 0.254, 0.5967], ["C", "2i", 0.164, 0.5678, 0.1656], ["C", "2i", 0.2485, 0.4967, 0.0688], ["C", "2i", 0.2848, 0.2048, 0.0038], ["C", "2i", 0.2866, 0.0406, 0.3741], ["C", "2i", 0.3819, 0.1159, 0.0295], ["C", "2i", 0.4096, 0.1177, 0.1681], ["C", "2i", 0.41, 0.2262, 0.4823], ["O", "2i", 0.1502, 0.9575, 0.6917], ["O", "2i", 0.2937, 0.8386, 0.5989], ["O", "2i", 0.4366, 0.1148, 0.7395], ["N", "2i", 0.2934, 0.9696, 0.6765], ["H", "2i", 0.0296, 0.16, 0.5166], ["H", "2i", 0.0458, 0.3023, 0.7566], ["H", "2i", 0.068, 0.6164, 0.4142], ["H", "2i", 0.1466, 0.5716, 0.6341], ["H", "2i", 0.1099, 0.6303, 0.1236], ["H", "2i", 0.1448, 0.1274, -0.0035], ["H", "2i", 0.1484, 0.3846, 0.9776], ["H", "2i", 0.1694, 0.9698, 0.4026], ["H", "2i", 0.1988, 0.1836, 0.6358], ["H", "2i", 0.2607, 0.476, 0.7876], ["H", "2i", 0.2613, 0.6668, 0.2625], ["H", "2i", 0.2943, 0.2168, 0.9095], ["H", "2i", 0.3081, 0.98, 0.9526], ["H", "2i", 0.3361, 0.6009, 0.0418], ["H", "2i", 0.3581, 0.9711, 0.361], ["H", "2i", 0.4519, 0.2182, 0.5749], ["H", "2i", 0.4689, 0.0409, 0.1746], ["H", "2i", 0.4963, 0.2527, 0.2447], ["H", "2i", 0.5129, 0.1792, 0.0147], ["H", "2i", 0.4719, 0.704, 0.5454], ["S", "2i", 0.0138, 0.6072, 0.8068], ["S", "2i", 0.2023, 0.0225, 0.2099], ["S", "2i", 0.3194, 0.3672, 0.523], ["S", "2i", 0.3795, 0.4248, 0.1376]], "relaxed_in": "r²SCAN+rVV10", "starting_structure": "a measured one from the Crystallography Open Database"}, "ground_state": {"method": "r²SCAN+rVV10", "program": "dft", "energy_above_hull_meV_per_atom": 229, "magnetic_order": "none"}, "notes_on_the_results": {"notes": ["Electrons, whose edge lies at a point near k = (0.03, 0.34, −0.38): 10.1 mₑ at 13° from a, 15.1 at 5° from [111] and 120 at 21° from [01−1], with a harmonic mean of 17.3. Their density-of-states mass, with all bands and valleys, is 10.7 mₑ. At the edge's own wavevector, the next band lies 0.10 eV higher. Among the states within 0.1 eV of the edge, that vertical distance falls to zero.", "HSE06 puts the conduction bottom at Γ, so the electrons' masses may differ from these."], "on_the_method": {"known_error": "We have no test on crystals of molecules or on bands as narrow as its electrons' and holes', whose masses depend strongly on the functional, and whose real carriers often hop as small polarons."}}, "run_times": {"this_property": ["r²SCAN+rVV10 single point with band energies, 5 runs (78 atoms, 18 k-points): from 15 s (bands at 1 k-point) to 2.3 min (bands at 320 k-points) on 16 vCPUs, summing to 6.2 min.", "BoltzTraP2, band interpolation and Boltzmann transport (78 atoms, 5 bands, 301 irreducible k-points): 3 s on 4 vCPUs (AMD EPYC).", "Together these used 1.7 vCPU-hours."]}}